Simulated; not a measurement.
{"material": "ZnPS₃ on PtSSe", "family": "stacked monolayers of unlike semiconductors", "design": {"first": "PtSSe", "second": "ZnPS3"}, "what": "The band offsets of one monolayer on another. The barrier for an electron is the second sheet's conduction edge less the first's, and for a hole the first's valence edge less the second's. Where a sheet's two faces are of different elements, the one named last faces the other sheet. A polar sheet's free structure may be given either way up. No sheet's stability was tested. Structures are Cartesian, in Å.", "method": "Each free sheet is relaxed in r²SCAN+rVV10 within its structure type, after a rough relaxation in PBEsol. Its band edges against the vacuum are HSE06's, with r²SCAN's shift by spin–orbit coupling. A slightly strained common cell, relaxed in r²SCAN+rVV10, adds the dipole that joining makes. It stands for a twisted or incommensurate stack, on which the spacing and binding depend. The sheets' mixing of states and screening of each other are left out, as are excitons, and an alloy is one ordered cell. All is in VASP, without spin polarisation.", "check_against_measurements": {"summary": "No barrier for electrons was scored against a measurement in this family. Five between dichalcogenides of Mo, W or Pt were missed by 0.07 eV on average (Baranowski 2017, Li 2021, Catanzaro 2023, Zhao 2024, Zhang 2025). The one that was found for another sheet, from MoS₂ into BN, is converted from two measurements for holes that disagree (Xing 2020, Huberich 2026), and the calculation is 1.3 eV under their mean. The barrier for holes failed its check, mostly through doubtful measurements that it missed by up to 2.8 eV, as from WSe₂ into SnS₂ (Zribi 2019). It was 0.4 to 0.5 eV too small into BN from three dichalcogenides (Ulstrup 2019, Sushko 2020, Magorrian 2022), and 0.4 too large from MoSe₂ into PbI₂ (Xiao 2020). From WS₂ into GaS it is 0.97 eV, against 0.58 for stoichiometric GaS and 0.92 for a sulphur-poor film (Lu 2021). The least change below is a guess from those misses. No binding energy was checked.", "properties": {"barrier for electrons": {"bar": "unchecked", "least_change_taken_as_resolved": "0.6 eV"}}, "failed": {"barrier for holes": "an error in a change of 1.12 eV, against a bar of 0.35 and 1.07 for predicting no change, mostly through three doubtful measurements among nine"}}, "caution": "Some of these results are doubtful; see the notes after them.", "first": {"name": "PtSSe", "formula": "PtSeS", "structure_type": "octahedra, like CdI₂", "edges_against_the_facing_vacuum_eV": {"r2SCAN": {"valence": -5.9, "conduction": -4.115}, "HSE06": {"valence": -6.179, "conduction": -3.911}, "HSE06_with_spin_orbit_shift": {"valence": -6.042, "conduction": -3.931}}, "edges_in_this_cell's_zone": ["Γ", "0.45 Å⁻¹ from Γ"], "gap_eV": 2.111, "least_direct_gap_eV": 2.29, "vacuum_rise_from_far_to_facing_side_eV": -0.744, "before_relaxing": {"symbols": ["S", "Pt", "Se"], "cell": [[3.4463, 0.0, 0.0], [-1.72315, 2.984583, 0.0], [0.0, 0.0, 16.970596]], "positions": [[-0.0, 1.989722, 7.0], [0.0, 0.0, 8.359818], [1.72315, 0.994861, 9.970596]]}, "relaxed": {"symbols": ["S", "Pt", "Se"], "cell": [[3.606292, 0.0, 0.0], [-1.803146, 3.12314, 0.0], [0.0, 0.0, 16.576884]], "positions": [[-0.0, 2.082093, 7.0], [-0.0, 0.0, 8.224162], [1.803146, 1.041047, 9.576884]]}}, "second": {"name": "ZnPS3", "formula": "ZnPS3", "structure_type": "a honeycomb of cations around pairs of P, like FePS₃", "edges_against_the_facing_vacuum_eV": {"r2SCAN": {"valence": -6.322, "conduction": -3.535}, "HSE06": {"valence": -6.744, "conduction": -3.314}, "HSE06_with_spin_orbit_shift": {"valence": -6.748, "conduction": -3.318}}, "edges_in_this_cell's_zone": ["K", "Γ"], "gap_eV": 3.43, "least_direct_gap_eV": 3.683, "vacuum_rise_from_far_to_facing_side_eV": 0.0, "before_relaxing": {"symbols": ["Zn", "P", "S", "Zn", "P", "S", "S", "S", "S", "S"], "cell": [[6.01046, -0.0, 0.0], [-3.00523, 5.205211, 0.0], [0.0, 0.0, 17.233791]], "positions": [[-0.002636, 3.471663, 8.616895], [-0.002636, 0.001522, 7.511393], [1.977072, 0.001522, 7.0], [3.002595, 1.736592, 8.616895], [3.002595, 5.206733, 9.722397], [3.992448, 3.492256, 10.233791], [0.987218, 1.715998, 10.233791], [1.022887, 5.206733, 10.233791], [2.012741, 3.492256, 7.0], [-0.992489, 1.715998, 7.0]]}, "relaxed": {"symbols": ["Zn", "P", "S", "Zn", "P", "S", "S", "S", "S", "S"], "cell": [[5.941912, 0.0, 0.0], [-2.970956, 5.145847, 0.0], [0.0, 0.0, 17.199653]], "positions": [[-0.002606, 3.432069, 8.599826], [5.939306, 0.001505, 7.505527], [1.957733, 0.001505, 6.999999], [2.96835, 1.716787, 8.599826], [5.939306, 0.001505, 9.694125], [3.948519, 3.449649, 10.199653], [0.977563, 1.699208, 10.199653], [3.978968, 0.001505, 10.199653], [1.988181, 3.449649, 6.999999], [4.959137, 1.699208, 6.999999]]}}, "alignment": "type I, with both carriers lowest in PtSSe", "barriers_from_first_into_second_eV": {"electron": 0.527, "hole": 0.792}, "stack": {"principal_strains": [[0.0, 0.0], [-0.0, -0.0]], "spacing_A": 3.508, "rigid_binding_meV_per_A2": 14.1, "rise_of_second_sheet_by_the_dipole_eV": -0.086, "before_relaxing": {"symbols": ["S", "Pt", "Se", "S", "Pt", "Se", "S", "Pt", "Se", "S", "Pt", "Se", "S", "Pt", "Se", "S", "Pt", "Se", "S", "Pt", "Se", "S", "Pt", "Se", "S", "Pt", "Se", "S", "Pt", "Se", "S", "Pt", "Se", "S", "Pt", "Se", "S", "Pt", "Se", "S", "Pt", "Se", "S", "Pt", "Se", "S", "Pt", "Se", "S", "Pt", "Se", "S", "Pt", "Se", "S", "Pt", "Se", "Zn", "P", "S", "Zn", "P", "S", "S", "S", "S", "S", "Zn", "P", "S", "Zn", "P", "S", "S", "S", "S", "S", "Zn", "P", "S", "Zn", "P", "S", "S", "S", "S", "S", "Zn", "P", "S", "Zn", "P", "S", "S", "S", "S", "S", "Zn", "P", "S", "Zn", "P", "S", "S", "S", "S", "S", "Zn", "P", "S", "Zn", "P", "S", "S", "S", "S", "S", "Zn", "P", "S", "Zn", "P", "S", "S", "S", "S", "S"], "cell": [[15.720141, 0.0, 0.0], [-7.86007, 13.614042, 0.0], [0.0, 0.0, 23.115538]], "positions": [[10.342198, 1.194214, 7.0], [12.410638, 1.433057, 8.224162], [11.169573, 3.104957, 9.576884], [9.92851, 4.776857, 7.0], [11.99695, 5.0157, 8.224162], [10.755886, 6.6876, 9.576884], [7.032695, 2.627271, 7.0], [9.101134, 2.866114, 8.224162], [7.86007, 4.538014, 9.576884], [4.13688, 0.477686, 7.0], [6.205319, 0.716529, 8.224162], [4.964255, 2.388428, 9.576884], [6.619007, 6.209914, 7.0], [8.687446, 6.448757, 8.224162], [7.446382, 8.120657, 9.576884], [3.723192, 4.060328, 7.0], [5.791631, 4.299171, 8.224162], [4.550567, 5.971071, 9.576884], [0.827376, 1.910743, 7.0], [2.895815, 2.149586, 8.224162], [1.654751, 3.821486, 9.576884], [5.791631, 13.3752, 7.0], [0.0, 0.0, 8.224162], [14.479077, 1.6719, 9.576884], [6.205319, 9.792557, 7.0], [8.273758, 10.0314, 8.224162], [7.032694, 11.7033, 9.576884], [3.309504, 7.642971, 7.0], [5.377943, 7.881814, 8.224162], [4.136879, 9.553714, 9.576884], [0.413688, 5.493386, 7.0], [2.482128, 5.732228, 8.224162], [1.241063, 7.404128, 9.576884], [13.238014, 3.3438, 7.0], [-0.413688, 3.582643, 8.224162], [-1.654752, 5.254543, 9.576884], [2.895816, 11.225614, 7.0], [4.964255, 11.464457, 8.224162], [3.723191, 13.136357, 9.576884], [0.0, 9.076028, 7.0], [2.06844, 9.314871, 8.224162], [0.827376, 10.986771, 9.576884], [-2.895815, 6.926443, 7.0], [-0.827376, 7.165286, 8.224162], [-2.06844, 8.837185, 9.576884], [-0.413687, 12.658671, 7.0], [1.654752, 12.897514, 8.224162], [8.273758, 0.955371, 9.576884], [-3.309503, 10.509085, 7.0], [-1.241064, 10.747928, 8.224162], [-2.482128, 12.419828, 9.576884], [9.514823, 8.3595, 7.0], [-4.136879, 8.598343, 8.224162], [-5.377943, 10.270243, 9.576884], [-6.619006, 11.942143, 7.0], [-4.550567, 12.180985, 8.224162], [2.068439, 0.238843, 9.576884], [9.293923, 1.463732, 14.515711], [7.048188, 7.946609, 15.61001], [10.057844, 5.340171, 16.115538], [8.171055, 4.705171, 14.515711], [7.048188, 7.946609, 13.421412], [6.295774, 4.03695, 12.915884], [9.687391, 3.415239, 12.915884], [8.53, 6.663322, 12.915884], [7.777586, 2.753663, 16.115538], [6.677735, 6.021678, 16.115538], [4.802454, 5.353459, 14.515711], [2.556719, 11.836336, 15.61001], [5.566375, 9.229897, 16.115538], [3.679587, 8.594897, 14.515711], [2.556719, 11.836336, 13.421412], [1.804305, 7.926677, 12.915884], [5.195923, 7.304965, 12.915884], [4.038531, 10.553049, 12.915884], [3.286117, 6.64339, 16.115538], [2.186266, 9.911405, 16.115538], [-4.180484, 13.132912, 14.515711], [1.433852, 6.001746, 15.61001], [4.443508, 3.395307, 16.115538], [2.556719, 2.760308, 14.515711], [1.433852, 6.001746, 13.421412], [0.681438, 2.092087, 12.915884], [4.073055, 1.470376, 12.915884], [2.915664, 4.718459, 12.915884], [2.16325, 0.8088, 16.115538], [1.063399, 4.076815, 16.115538], [0.310985, 9.243185, 14.515711], [5.925321, 2.11202, 15.61001], [1.074906, 13.119623, 16.115538], [-0.811882, 12.484624, 14.515711], [5.925321, 2.11202, 13.421412], [-2.687164, 11.816403, 12.915884], [0.704454, 11.194692, 12.915884], [7.407133, 0.828733, 12.915884], [-1.205352, 10.533116, 16.115538], [5.554867, 0.187089, 16.115538], [-0.811882, 3.408596, 14.515711], [-3.057617, 9.891472, 15.61001], [-0.047961, 7.285034, 16.115538], [-1.934749, 6.650034, 14.515711], [-3.057617, 9.891472, 13.421412], [11.91011, 5.981814, 12.915884], [-0.418413, 5.360102, 12.915884], [-1.575805, 8.608185, 12.915884], [13.391922, 4.698527, 16.115538], [-3.42807, 7.966542, 16.115538], [5.925321, 11.188048, 14.515711], [11.539657, 4.056883, 15.61001], [14.549313, 1.450444, 16.115538], [12.662524, 0.815444, 14.515711], [11.539657, 4.056883, 13.421412], [2.927172, 13.761266, 12.915884], [6.31879, 13.139555, 12.915884], [13.021469, 2.773596, 12.915884], [4.408985, 12.477979, 16.115538], [11.169203, 2.131952, 16.115538], [10.41679, 7.298322, 14.515711], [8.171055, 13.781199, 15.61001], [-4.53943, 11.17476, 16.115538], [9.293923, 10.53976, 14.515711], [8.171055, 13.781199, 13.421412], [7.418641, 9.87154, 12.915884], [-4.909882, 9.249829, 12.915884], [-6.067274, 12.497912, 12.915884], [8.900453, 8.588253, 16.115538], [7.800602, 11.856268, 16.115538]]}, "relaxed": {"symbols": ["S", "Pt", "Se", "S", "Pt", "Se", "S", "Pt", "Se", "S", "Pt", "Se", "S", "Pt", "Se", "S", "Pt", "Se", "S", "Pt", "Se", "S", "Pt", "Se", "S", "Pt", "Se", "S", "Pt", "Se", "S", "Pt", "Se", "S", "Pt", "Se", "S", "Pt", "Se", "S", "Pt", "Se", "S", "Pt", "Se", "S", "Pt", "Se", "S", "Pt", "Se", "S", "Pt", "Se", "S", "Pt", "Se", "Zn", "P", "S", "Zn", "P", "S", "S", "S", "S", "S", "Zn", "P", "S", "Zn", "P", "S", "S", "S", "S", "S", "Zn", "P", "S", "Zn", "P", "S", "S", "S", "S", "S", "Zn", "P", "S", "Zn", "P", "S", "S", "S", "S", "S", "Zn", "P", "S", "Zn", "P", "S", "S", "S", "S", "S", "Zn", "P", "S", "Zn", "P", "S", "S", "S", "S", "S", "Zn", "P", "S", "Zn", "P", "S", "S", "S", "S", "S"], "cell": [[15.720141, 0.0, 0.0], [-7.86007, 13.614042, 0.0], [0.0, 0.0, 23.285378]], "positions": [[10.342724, 1.196567, 7.000349], [12.411226, 1.432821, 8.228172], [11.169478, 3.104713, 9.581149], [9.927231, 4.777735, 7.001393], [11.996242, 5.015856, 8.226108], [10.751539, 6.688007, 9.581142], [7.0338, 2.628437, 7.001012], [9.101596, 2.86773, 8.226181], [7.860819, 4.538424, 9.582873], [4.135184, 0.479183, 7.000573], [6.205945, 0.717085, 8.22293], [4.968235, 2.391943, 9.57957], [6.618636, 6.209144, 7.000761], [8.685784, 6.447836, 8.226784], [7.444598, 8.117899, 9.581862], [3.725145, 4.058989, 7.000808], [5.792908, 4.298859, 8.226405], [4.550432, 5.968567, 9.582139], [0.828748, 1.910802, 7.003014], [2.89547, 2.14953, 8.228323], [1.651779, 3.821027, 9.582107], [5.790413, 13.374752, 7.002383], [7.859312, 13.613545, 8.227318], [14.478991, 1.670461, 9.583292], [6.206188, 9.790749, 7.000253], [8.271892, 10.030722, 8.227195], [7.033661, 11.70108, 9.582061], [3.309578, 7.640678, 7.001948], [5.376656, 7.879634, 8.225285], [4.13766, 9.547316, 9.57662], [0.412086, 5.492936, 7.003199], [2.482809, 5.728988, 8.225126], [1.23695, 7.398055, 9.573461], [13.236818, 3.341633, 7.001699], [-0.41446, 3.581532, 8.228045], [-1.660345, 5.252763, 9.579483], [2.895907, 11.222391, 7.002151], [4.964767, 11.461963, 8.225062], [3.726249, 13.130379, 9.576093], [-0.001379, 9.073639, 7.001305], [2.068416, 9.312686, 8.222919], [0.828384, 10.985048, 9.567755], [-2.897912, 6.925844, 7.002042], [-0.829277, 7.162599, 8.224654], [-2.075695, 8.839138, 9.570209], [-0.413744, 12.658646, 7.000962], [1.655842, 12.898213, 8.221365], [8.277938, 0.956179, 9.575235], [-3.311509, 10.508777, 7.00171], [-1.243272, 10.747733, 8.220505], [-2.481209, 12.424449, 9.571155], [9.510776, 8.357672, 7.0], [-4.141378, 8.597525, 8.222903], [-5.380129, 10.273381, 9.577922], [-6.621181, 11.939586, 7.002068], [-4.552568, 12.181584, 8.224782], [2.068251, 0.241851, 9.580822], [9.296806, 1.465663, 14.689483], [7.04897, 7.94732, 15.775911], [10.058459, 5.341455, 16.281055], [8.173665, 4.708284, 14.687138], [7.050343, 7.947487, 13.583932], [6.291964, 4.037537, 13.080328], [9.682755, 3.415274, 13.083085], [8.533117, 6.660587, 13.08086], [7.777278, 2.753377, 16.280444], [6.675865, 6.022076, 16.281094], [4.803717, 5.356127, 14.687932], [2.556664, 11.838204, 15.78131], [5.566466, 9.230693, 16.28046], [3.680365, 8.596252, 14.68957], [2.556614, 11.839878, 13.592541], [1.81152, 7.933713, 13.098442], [5.197342, 7.30873, 13.078958], [4.039039, 10.559249, 13.086206], [3.287948, 6.642363, 16.283635], [2.185811, 9.912744, 16.283744], [-4.178341, 13.136647, 14.689672], [1.435383, 6.002602, 15.779008], [4.44278, 3.396989, 16.281967], [2.558452, 2.762519, 14.68836], [1.437671, 6.002586, 13.588452], [0.683549, 2.092656, 13.079069], [4.067499, 1.464217, 13.087296], [2.921321, 4.720091, 13.08416], [2.163088, 0.808446, 16.281584], [1.061746, 4.076602, 16.280736], [0.312426, 9.245324, 14.691806], [5.923991, 2.112599, 15.778259], [1.074944, 13.121435, 16.284711], [-0.809358, 12.487558, 14.691538], [5.92194, 2.112356, 13.58761], [-2.688284, 11.812259, 13.0925], [0.700051, 11.195614, 13.102003], [7.401153, 0.825252, 13.089778], [-1.205771, 10.533591, 16.284242], [5.553335, 0.18778, 16.283983], [-0.810281, 3.410714, 14.688507], [-3.056927, 9.89006, 15.781254], [-0.047546, 7.284596, 16.282462], [-1.933617, 6.653106, 14.689779], [-3.056121, 9.887424, 13.592709], [11.915394, 5.980207, 13.084209], [-0.412487, 5.360098, 13.07954], [-1.566588, 8.603383, 13.102132], [-2.327382, 4.697976, 16.280732], [-3.43051, 7.965354, 16.285378], [5.928038, 11.190947, 14.688733], [11.539705, 4.056951, 15.776819], [14.549731, 1.451755, 16.280696], [12.66511, 0.818325, 14.688783], [11.539986, 4.055691, 13.585079], [10.780037, 0.154215, 13.091761], [6.315839, 13.142253, 13.081851], [13.023942, 2.772389, 13.080301], [4.410578, 12.47875, 16.281954], [11.168264, 2.132337, 16.282883], [10.419064, 7.301207, 14.688378], [0.311138, 0.167385, 15.776935], [-4.539652, 11.17527, 16.280766], [9.294602, 10.543759, 14.688412], [0.311462, 0.166911, 13.584695], [7.41982, 9.874678, 13.081468], [-4.905681, 9.240331, 13.086094], [-6.067436, 12.490263, 13.085495], [8.901269, 8.588686, 16.28143], [7.798258, 11.857152, 16.282939]]}}, "notes_on_the_results": {"warnings": ["One barrier is too near zero for this method to settle the type of alignment."]}, "run_times": ["r²SCAN+rVV10 relaxation of a free sheet in VASP, on 9×9 k-points (3 atoms): 334 s on 16 vCPUs (Intel Xeon).", "r²SCAN and HSE06 bands of a free sheet in VASP, on 18×18 k-points (3 atoms): 274 s on 16 vCPUs (AMD EPYC).", "r²SCAN bands of a free sheet with spin–orbit coupling in VASP, on 36×36 k-points (3 atoms): 374 s on 16 vCPUs (Intel Xeon).", "r²SCAN+rVV10 relaxation of a free sheet in VASP, on 6×6 k-points (10 atoms): 965 s on 16 vCPUs (AMD EPYC).", "r²SCAN and HSE06 bands of a free sheet in VASP, on 6×6 k-points (10 atoms): 198 s on 60 vCPUs (AMD EPYC).", "r²SCAN bands of a free sheet with spin–orbit coupling in VASP, on 6×6 k-points (10 atoms): 126 s on 60 vCPUs (Intel Xeon).", "r²SCAN+rVV10 search for the stack's spacing in VASP, on 2×2 k-points (127 atoms): 7,531 s on 60 vCPUs (AMD EPYC).", "r²SCAN+rVV10 relaxation of the stack in VASP, on 2×2 k-points, 2 runs (127 atoms): 1,705 to 3,914 s each on 60 vCPUs (AMD EPYC).", "r²SCAN+rVV10 energy and dipole of the stack in VASP, on 2×2 k-points (127 atoms): 2,661 s on 60 vCPUs (AMD EPYC).", "r²SCAN+rVV10 energy and dipole of the stack's lower sheet in VASP, on 2×2 k-points (57 atoms): 623 s on 60 vCPUs (AMD EPYC).", "r²SCAN+rVV10 energy and dipole of the stack's upper sheet in VASP, on 2×2 k-points (70 atoms): 665 s on 60 vCPUs (AMD EPYC)."]}